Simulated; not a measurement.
{"formula": "YBi2TaO7", "space_group": "Imma", "property": "band gap", "method": {"name": "HSE06, without phonons or spin–orbit coupling, but for the values that name the coupling", "program": "dft", "known_error": "In our tests on 25 oxides of early transition metals to which it gave 2 to 4 eV, HSE06 missed the measured gap, mostly an edge of absorption, by 0.4 eV on average, and was usually too wide."}, "notes": ["The change that spin–orbit coupling makes to the gap is from HSE06 made self-consistent with it.", "Coordinates of k are in the reciprocal axes of the conventional cell."], "structure": {"cell": {"a": 7.599, "b": 7.675, "c": 10.812}, "sites": [["Y", "4c", 0.25, 0.25, 0.25], ["Bi", "4a", 0, 0, 0], ["Bi", "4d", 0.25, 0.25, 0.75], ["Ta", "4b", 0, 0, 0.5], ["O", "4e", 0, 0.25, 0.1406], ["O", "4e", 0, 0.25, 0.5191], ["O", "4e", 0, 0.25, 0.8691], ["O", "16j", 0.1918, 0.0119, 0.3734]], "relaxed_in": "r²SCAN", "starting_structure": "a calculated one from the Materials Project"}, "values": {"band_gap_eV": 3.37, "gap_type": "indirect", "valence_top_at": "zone-boundary point k = (0, 0, 1)", "conduction_bottom_at": "zone-boundary point k = (0.5, 0, 0.5)", "least_direct_gap_eV": 3.52, "least_direct_gap_at": "zone-boundary point k = (0.5, 0, 0.5)", "band_gap_with_spin_orbit_eV": 2.74, "least_direct_gap_with_spin_orbit_eV": 2.9}, "ground_state": {"method": "r²SCAN", "program": "dft", "energy_above_hull_meV_per_atom": 76, "band_gap_eV": 2.68, "band_gap_with_spin_orbit_eV": 2.09, "magnetic_order": "none"}, "run_times": {"this_property": ["HSE06 single point with band energies, 2 runs (22 atoms): 15 s (16 k-points, bands at 2 k-points) and 21 s (3×3×3 k-mesh, bands at 7 k-points) on 16 vCPUs (AMD EPYC).", "HSE06+SOC single point with band energies (22 atoms, 16 k-points, bands at 2 k-points): 60 s on 32 vCPUs (AMD EPYC).", "Together these used 42 vCPU-minutes."]}}